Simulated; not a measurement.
{"formula": "Hg3ZnS4", "space_group": "P-43m", "property": "point defect", "of": {"defect": "S vacancy"}, "method": {"name": "HSE06 supercell at one k-point, with the atoms held where r²SCAN+rVV10 left them after a search in PBEsol, and corrected for its size", "program": "VASP 6.6.1, with our DFT code for the band gap and the permittivities, and pydefect 0.10.1 for the correction", "known_error": "Seven anion vacancies' levels were 0.5 eV from measured ones on average."}, "notes": ["Charges from +2 to −2 were calculated, in a supercell of 48 atoms whose images lie 10.0 Å apart. There, at one mean-value k-point, away from Γ, VASP relaxed 14 defect structures with PBEsol, and then, with r²SCAN+rVV10, the best at each charge that the defect held. A relaxation stops, often at its first step in the second functional, once it is predicted to gain under 4 meV more in the first or 8 meV in the second, and that gain is counted. One that runs out of steps may have up to 50 meV left. The size correction (after Kumagai and Oba) uses a static permittivity of 18.5, from our DFT code's perturbation theory with r²SCAN. That functional gives this crystal a direct gap of only 0.44 eV, so the permittivity is a rough one, from a coarse k-mesh that avoids the points of high symmetry."], "caution": "The crystal's structure or ground state is in some doubt; see the notes after the results.", "structure": {"cell": {"a": 5.757}, "sites": [["Hg", "3c", 0, 0.5, 0.5], ["Zn", "1a", 0, 0, 0], ["S", "4e", 0.2343, 0.2343, 0.2343]], "relaxed_in": "r²SCAN+rVV10", "starting_structure": "a calculated one from the Alexandria database"}, "values": {"host_band_gap_eV": 1.04, "stable_charges": [2, 0], "further_charges_may_be_stable": true, "transition_levels": [{"charges": "+2/0", "above_valence_band_eV": 0.95, "below_conduction_band_eV": 0.1}]}, "ground_state": {"method": "r²SCAN+rVV10", "program": "our DFT code", "energy_above_hull_meV_per_atom": 42, "magnetic_order": "none"}, "notes_on_the_results": {"notes": ["VASP then ran HSE06 on three of the defect's structures and on the perfect cell, with the atoms held. Those are the states that were stable in r²SCAN or might become so, and the hybrid hasn't tested any other charge. The valence-band top is the perfect cell's highest level, moved by r²SCAN's step from its k-point to the true top, and the gap of 1.0 eV is HSE06's by our DFT code. These values leave out spin–orbit coupling, which narrows the ground state's gap by 0.04 eV.", "As the Fermi level rises through the gap, the defect's charge goes from +2 to 0. (+2/0) lies 0.95 eV above the valence-band top and 0.10 eV below the conduction-band bottom. It takes more than one electron at once, but there the charge +1 lies 0.08 eV higher by a hydrogen-like estimate, so near that a negative U isn't shown. No negative state was found to be stable in the gap.", "Counting from the valence-band top, the study from r²SCAN+rVV10's energies, in the same gap, has (+2/0) at 0.67 eV.", "At a charge of +2, its nearest Zn (at first 2.34 Å away) moves about 0.6 Å outwards, and its 3 nearest Hg (at first 2.55 Å away) move about 0.55 Å outwards. At a charge of 0, its nearest Zn (at first 2.34 Å away) moves about 0.6 Å outwards, and its 3 nearest Hg (at first 2.55 Å away) move about 0.65 Å inwards.", "The remaining notes are on the crystal's structure and ground state.", "In r²SCAN+rVV10, a gap as narrow as this crystal's is often half the real one, or less."]}, "run_times": {"this_property": ["Our DFT code, r²SCAN single point, 2 runs (8 atoms): 4 s (54 k-points) and 6 s (256 k-points) on 4 vCPUs (AMD EPYC).", "Our DFT code, r²SCAN single point with band energies, 3 runs (8 atoms): from 5 s (128 k-points, bands at 2 k-points) to 12 s (128 k-points, bands at 48 k-points) on 4 vCPUs (AMD EPYC), summing to 25 s.", "Our DFT code, HSE06 single point with band energies (8 atoms, 5×5×5 k-mesh, bands at 2 k-points): 45 s on 16 vCPUs (AMD EPYC).", "Our DFT code, r²SCAN DFPT permittivity and Born charges with their ground state (8 atoms, 54 k-points): 1.7 min on 4 vCPUs (AMD EPYC).", "Our DFT code, r²SCAN DFPT Γ-point phonons with their ground state (8 atoms, 54 k-points): 9.4 min on 4 vCPUs (AMD EPYC).", "pydefect, finite-size charge corrections, 17 runs: 2 to 3 s each on 4 vCPUs, summing to 41 s.", "Its runs, timed or not, include those on the perfect crystal, and the semilocal search for the defect's structures."]}}